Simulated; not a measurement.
{"formula": "Pt6BBi2", "space_group": "C2/m", "property": "plasma frequency and Fermi velocity", "method": {"name": "r²SCAN", "program": "The DFT code and BoltzTraP2 26.3.1", "known_error": "In our tests on 28 metals, its plasma frequencies missed the measured ones by 13% in the median and were mostly too high, most of all in the magnets Fe and FeSn, at 1.7 and 2.6 times the measured."}, "notes": ["BoltzTraP2 interpolated the bands from 1025 irreducible k-points. The sums over the Fermi surface are at 300 K, without spin–orbit coupling. The plasma frequency is Drude's, unscreened. All electrons are taken to have one mean free path λ, which isn't calculated. Correlations that make electrons heavier are left out."], "structure": {"cell": {"a": 9.786, "b": 5.646, "c": 5.817, "beta": 107.36}, "sites": [["Pt", "4i", 0.1146, 0, 0.7198], ["Pt", "8j", 0.1327, 0.2473, 0.2779], ["B", "2a", 0, 0, 0], ["Bi", "4i", 0.3646, 0, 0.169]], "relaxed_in": "r²SCAN", "starting_structure": "a calculated one from the Alexandria database"}, "values": {"plasma_frequency_eV": 3.32, "rms_fermi_velocity_1e5_m_per_s": 4.2, "resistivity_times_mean_free_path_1e-16_ohm_m2": 21.1, "lowest_plasma_frequency_eV": 3.17, "highest_plasma_frequency_eV": 3.51, "resistivity_times_mean_free_path_along_best_axis_1e-16_ohm_m2": 18.8, "resistivity_times_mean_free_path_along_worst_axis_1e-16_ohm_m2": 25.9}, "ground_state": {"method": "r²SCAN", "program": "dft", "energy_above_hull_meV_per_atom": 130, "magnetic_order": "none"}, "notes_on_the_results": {"notes": ["The plasma frequency is 3.51 eV at 11° from the normal to the bc plane, 3.26 along b and 3.17 at 11° from c, with a root mean square of 3.32. On their own k-mesh, these sums have 0.41 states per eV and atom at the Fermi level.", "The resistivity times λ is 18.8 × 10⁻¹⁶ Ω m² at 5° from the normal to the bc plane, 19.7 along b and 25.9 at 5° from c, with a harmonic mean of 21.1."]}, "run_times": {"this_property": ["r²SCAN single point with band energies, 5 runs (9 atoms, 294 k-points): from 14 s (bands at 320 k-points) to 21 s (bands at 398 k-points) on 16 vCPUs, summing to 82 s.", "BoltzTraP2, band interpolation and Boltzmann transport, 3 runs (9 atoms): from 4 s (5 bands, 129 irreducible k-points) to 11 s (5 bands, 1,025 irreducible k-points) on 4 vCPUs (AMD EPYC), summing to 20 s.", "Together these used 23 vCPU-minutes."]}}